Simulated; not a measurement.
{"formula": "Mg2GaGe", "space_group": "P2_1/m", "property": "optical response and colour of a metal", "method": {"name": "r²SCAN", "program": "dft", "known_error": "In our tests on 21 metals, its reflectance near 633 nm missed the measured one by 4 percentage points in the median, but by 19 to 28 in copper, TiN and AuAl₂, and in an earlier test by 38 in VN."}, "notes": ["The spectrum is that of independent particles, without local fields or spin–orbit coupling. The free electrons' damping isn't calculated, but taken as 0.1 eV. The transitions between bands are smeared by 0.1 eV, and their lifetimes, which would smooth peaks and dips, are left out.", "A reflectance is a flat surface's at normal incidence, and the colour is that of its mirror reflection in daylight. They and ε are means over polarisations. The film is free-standing and has that mean ε, and the sunlight is AM1.5G. The sphere is far smaller than the wavelength, and a value for a range is a mean over photon energy.", "The lowest plasmon is taken as the first energy at which ε₁ rises through zero with an ε₂ under 2, or under 5 if that zero is sharp. The strongest peak of energy loss can lie far higher. Over 8 eV ε₁ often grazes zero, so the plasmon can be many eV wide, and another zero could have counted. Its energy hasn't been tested against measurement."], "structure": {"cell": {"a": 5.229, "b": 3.979, "c": 7.82, "beta": 104.01}, "sites": [["Mg", "2e", 0.1994, 0.25, 0.4306], ["Mg", "2e", 0.7043, 0.25, 0.9319], ["Ga", "2e", 0.622, 0.25, 0.2921], ["Ge", "2e", 0.1327, 0.25, 0.7917]], "relaxed_in": "r²SCAN", "starting_structure": "a calculated one from the Alexandria database"}, "values": {"unscreened_plasma_energy_of_free_electrons_eV": 4.92, "least_unscreened_plasma_energy_over_polarisations_eV": 3.85, "polarisation_of_plasmon_and_onset": "in the direction in which the crystal conducts best", "lowest_plasmon_eV": 14.02, "interband_onset_eV": null, "reflectance_percent": {"450 nm": 63, "550 nm": 54, "633 nm": 47, "650 nm": 46}, "permittivity_at_633_nm": {"ε1": 22, "ε2": 17}, "interband_ε2": {"0.5 eV": 10, "0.75 eV": 7.1, "1 eV": 6.7, "1.25 eV": 7.5, "1.5 eV": 10, "2 eV": 18, "3 eV": 33, "5 eV": 5.7}, "colour_CIELAB": {"L*": 78, "a*": -2, "b*": -9, "C*": 9}, "sunlight_absorbed_by_an_opaque_piece_percent": 46, "daylight_through_a_10_nm_film_percent": 14, "width_of_hyperbolic_range_eV": 0.1, "absorption_of_a_small_sphere_in_water_um2_per_um3": {"400 to 700 nm": 6.3, "700 to 1350 nm": 6.3}, "mean_interband_ε2_from_800_to_2500_nm": 7.9}, "ground_state": {"method": "r²SCAN", "program": "dft", "energy_above_hull_meV_per_atom": 80, "magnetic_order": "none"}, "notes_on_the_results": {"notes": ["The free electrons' plasma energy is 4.92 eV (5.9 at 37° from c, 4.8 along b and 3.9 at 23° from a). The plasmon is given for light polarised in the direction in which the crystal conducts best. That polarisation's ε₁ first rises through zero at 1.41 eV, but with an ε₂ of 8.4 that is too damped to count as a plasmon. The lowest zero that is sharp, or has little loss, is the plasmon at 14.02 eV.", "Up to 8 eV, the mean ε₂ of the transitions between bands has a local peak of 40 at 2.6 eV. For light polarised in the direction in which the crystal conducts best, the ε₂ of the transitions between bands is already over 1 at 0.3 eV, the lowest energy that is looked at, so no onset is given. A clear window, in which it stays under 1 just above the plasmon, is looked for only where the plasmon lies under 5 eV.", "At 633 nm, by axis, ε is 12 + 10i at 36° from c, 26 + 18i at 22° from a and 27 + 22i along b. Depending on the polarisation, the reflectance runs from 39 to 53%, a contrast of 14 points.", "Between 0.5 and 5 eV, a small sphere of it in water absorbs with its most prominent peak at 1.31 eV, where its cross-section for each volume is 8.0 μm² per μm³ and ε is −3.2 + 7.8i for the polarisation that absorbs most. By 5 eV that cross-section has risen further, to 60. The sphere's plasmon needs ε₁ near −3.5 and a small ε₂.", "From 1.09 eV to 1.19 eV the crystal is hyperbolic: ε₁ is negative for one polarisation and positive for another, and in both larger in size than ε₂. The loss matters least at 1.16 eV, where ε is −9.7 + 7.8i at 39° from c and 11 + 8.6i at 25° from a. Its lower end is set by the positive ε₁, and just beyond it ε is 8.4 + 8.6i at 24° from a. Its upper end is set by the negative ε₁, and just beyond it ε is −7.7 + 7.7i at 39° from c."]}, "run_times": {"this_property": ["r²SCAN single point with independent-particle optics (8 atoms, 420 k-points, 210-point k-mesh for the optics, 94 bands, k·p interpolation between the k-points): 1.8 min on 4 vCPUs (Intel Xeon)."]}}